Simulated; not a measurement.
{"material": "amorphous GeO₂", "defect": "Si in place of Ge", "method": "These results are calculated by density functional theory, in the hybrid HSE06 unless a key names another functional. The film is modelled by 6 periodic cells, with no surface, which were chosen from 11 for a low energy and a wide gap. First the learned potential PET-MAD-S 1.6 quenched them from the melt at about 60 K/ps, with springs to keep hot anions from pairing. r²SCAN then aged each by keeping whichever of over 100 local disturbances lowered it, and r²SCAN+rVV10 relaxed it to zero stress. Plain r²SCAN then relaxed its atoms once more. Each site is a random Ge atom of a cell. The film only relaxes about the defect, and isn't melted or annealed with it, so an impurity that was there during growth may be bonded otherwise. Our plane-wave PAW DFT code relaxed each charge at fixed volume and spin, first in r²SCAN (500 eV) from distorted starts and from the neighbouring charges' structures, and then in HSE06 (450 eV) from the best of those, at the k-point (¼, ¼, ¼), with Γ too for the band edges. Spin–orbit coupling and zero-point motion are left out. Charged cells have Kumagai and Oba's correction, and vertical levels that of Gake et al., both in our own code, with the film's dielectric constants from perturbation theory in r²SCAN, at Γ in one to three of its cells.", "known_error": "In our tests, mostly on vacancies, H and main-group guests in oxides and nitrides, a site's thermodynamic level in HSE06 moved by 0.05 eV in VASP at the same structures (root mean square), by 0.2 in a cell four times as large, and by 0.2 with 60% more starts, which moved a mean of six sites by 0.1. Most hardly moved, and a few by 1 eV or more. Those starts moved HSE06's vertical levels by 0.4 eV, and formation energies in both HSE06 and r²SCAN by 0.2, apart from two sites in Si₃N₄. Where we compared them, HSE06's gaps of such cells lay from about 1.5 eV under measured ones (SiO₂ and AlN) to about 1 over (Nb₂O₅), so whether a level near an edge is in a real film's gap isn't settled.", "check_against_measurements": "In HSE06, eleven vertical levels in amorphous oxides were 0.9 eV from measured absorption, photoemission and detrapping energies (root mean square), which misses our bar of 0.6, though an absorption also has the attraction that these leave out. The error in a change was 1.2 eV, against 2.1 for predicting none. HSE06's thermodynamic levels in two silicate glasses failed against redox potentials in melts: under 80% of pairs were in order, and changes were worse than predicting none. A melt compensates each charge and these cells don't, and the errors follow the defect's charge, by about 1 eV for each unit.", "definitions": "A level is the Fermi level at which two relaxed charges are equal in energy, whatever barrier lies between them. A vertical level keeps the atoms of its first charge, and has no attraction between electron and hole. Each method's edges are its own highest filled and lowest empty levels of the same cell with nothing added. They can be tail states, and they and the film's own traps can lie on the miscoordinated atoms that a fast quench leaves. U is the level at which a charge gains an electron less that at which it loses one. It is given only at sites where every carrier is on or beside the defect, and the spin on the Si changes in both steps with no bond between anions made or broken, so its mean needn't be the difference of the mean levels. A carrier counts as spread if under about half of it lies in a sphere of 15 atoms' volume. So small a cell can't hold a shallow, hydrogen-like state. A state with no unpaired electron is spin-restricted. Each method has its own state of each charge, which is the lowest that it found, except that one with a spread carrier has to be 0.7 eV lower to count, and one with a carrier trapped elsewhere 0.5 eV. Charges that weren't tried can be lower, as the film itself can trap further carriers. A bond is any contact within 0.45 Å of the covalent radii's sum that no third atom bridges at over 80°. Formation energies have the Fermi level at the method's own valence edge, and exchange atoms with Si and Ge. They leave out what the glass itself gained, where undoing the defect shows a gain. If the Si held all the change, its formal valence would be the charge plus 4. An atom's spin or share is that in its Voronoi cell.", "charges_tried": ["+1", "0", "−1", "−2"], "site": "6 of 6", "place_angstrom": [2.24, 6.26, 4.77], "bonds_of_the_Ge_that_was_there_in_r2scan": "O at 1.72, O at 1.75, O at 1.76, O at 1.77 Å", "the_host_cells_atoms_by_number_of_bonds_in_r2scan": {"Ge": {"4": 36}, "O": {"2": 72}}, "structure_before_relaxing_made_from_the_r2scan_host": {"lattice_angstrom": [[12.216, -0.336, -0.375], [-0.352, 12.298, 0.174], [-0.378, 0.186, 11.481]], "positions_angstrom": {"Ge1": [4.86, 0.44, 0.19], "Ge2": [6.83, 8.52, 10.1], "Ge3": [-0.54, 3.35, 10.43], "Ge4": [0.73, 9.36, 10.86], "Ge5": [4.32, 2.21, 8.97], "Ge6": [9.07, 8.0, 1.31], "Ge7": [1.39, 0.42, 5.83], "Ge8": [5.92, 10.61, 8.27], "Ge9": [1.84, 3.31, 5.37], "Ge10": [1.4, 2.48, 8.1], "Ge11": [11.34, 9.26, 7.46], "Ge12": [0.03, 0.58, 3.05], "Ge13": [2.13, 7.08, 8.0], "Ge14": [7.05, 9.04, 5.98], "Ge15": [1.27, 8.75, 3.51], "Ge16": [6.58, 1.39, 7.22], "Ge17": [6.08, 2.75, 1.65], "Ge18": [10.29, 5.98, 3.48], "Ge19": [3.29, 4.46, 1.14], "Ge20": [4.14, 5.23, 9.86], "Ge21": [1.81, 9.72, 6.42], "Ge22": [4.03, 10.02, 10.54], "Ge23": [-0.35, 6.58, 10.3], "Ge24": [3.63, 7.49, 2.4], "Ge25": [1.88, 1.79, 1.03], "Ge26": [6.91, 4.95, 11.27], "Ge27": [7.38, 5.02, 2.96], "Ge28": [11.21, 3.07, 3.67], "Ge29": [9.01, 1.97, 5.55], "Ge30": [6.43, 7.96, 3.19], "Ge31": [9.42, 6.96, 6.29], "Ge32": [11.46, 10.01, 1.29], "Ge33": [9.22, 1.82, 8.48], "Ge34": [9.28, 11.52, 6.87], "Ge35": [8.71, 6.24, 9.04], "O36": [11.63, 1.87, 2.5], "O37": [2.03, 3.4, 1.7], "O38": [2.29, 3.55, 7.04], "O39": [2.88, 4.55, 10.86], "O40": [0.54, 10.41, 0.48], "O41": [0.18, 3.42, 8.85], "O42": [-0.02, 9.72, 9.33], "O43": [9.75, 2.62, 7.01], "O44": [10.88, 11.55, 1.84], "O45": [1.59, 0.6, 2.27], "O46": [3.52, 6.52, 8.88], "O47": [2.37, 8.69, 2.14], "O48": [0.56, 1.89, -0.12], "O49": [5.15, 1.23, 10.16], "O50": [9.58, 0.33, 5.34], "O51": [1.99, 6.26, 6.47], "O52": [7.41, 7.42, 8.84], "O53": [8.11, 7.6, -0.08], "O54": [2.33, 1.67, 4.97], "O55": [-0.35, 4.98, 11.04], "O56": [7.47, 2.04, 8.59], "O57": [10.27, 6.95, 2.03], "O58": [6.99, 3.31, 3.04], "O59": [6.51, 3.29, 11.62], "O60": [4.78, 3.91, 1.82], "O61": [9.41, 0.08, 8.22], "O62": [2.63, 1.84, 9.15], "O63": [5.15, 8.23, 2.01], "O64": [6.4, 11.95, 7.29], "O65": [4.89, 1.72, 7.39], "O66": [8.73, 5.37, 3.98], "O67": [9.08, 5.65, 7.42], "O68": [2.01, 11.43, 6.69], "O69": [8.31, 10.18, 6.35], "O70": [6.22, 6.23, 3.46], "O71": [10.04, 9.28, 0.63], "O72": [10.02, 8.15, 7.45], "O73": [4.78, 3.89, 8.95], "O74": [5.81, 9.23, 7.19], "O75": [5.75, 1.04, 1.59], "O76": [2.24, 9.49, 4.76], "O77": [9.56, 2.81, 4.15], "O78": [-0.15, 12.2, 4.83], "O79": [3.34, 1.26, 0.28], "O80": [10.88, 10.87, 7.05], "O81": [10.2, 6.75, 9.81], "O82": [3.65, 7.04, 4.11], "O83": [11.3, 4.65, 2.97], "O84": [0.3, 7.75, 11.42], "O85": [0.6, 6.76, 8.8], "O86": [2.43, 4.57, 4.33], "O87": [7.99, 8.47, 2.6], "O88": [8.1, 4.91, 10.01], "O89": [4.17, 11.19, 11.86], "O90": [10.01, 2.49, 9.87], "O91": [5.13, 8.65, 10.6], "O92": [2.62, 8.74, 7.64], "O93": [0.89, 7.09, 3.99], "O94": [7.26, 2.0, 5.72], "O95": [0.08, 3.34, 5.4], "O96": [2.45, 9.33, 10.61], "O97": [4.36, 10.87, 9.03], "O98": [10.63, 6.73, 5.05], "O99": [-0.19, 9.58, 3.14], "O100": [7.88, 5.41, 1.32], "O101": [7.87, 7.52, 5.71], "O102": [6.14, 9.1, 4.48], "O103": [7.12, 10.16, 9.5], "O104": [0.17, 9.12, 6.52], "O105": [5.48, 5.87, 10.8], "O106": [0.64, 1.18, 7.22], "O107": [3.06, 6.14, 1.46], "Si108": [2.24, 6.26, 4.77]}}, "gap_in_hse06_ev": 5.16, "gap_in_r2scan_ev": 3.88, "levels": [{"charges": "+1/0", "above_valence_edge_in_hse06_ev": 0.01, "below_conduction_edge_in_hse06_ev": 5.14, "above_valence_edge_in_r2scan_ev": -0.26, "notes_on_hse06": ["Here the spin changes on the atoms beside the Si, and hardly on the Si itself."]}, {"charges": "0/−1", "above_valence_edge_in_hse06_ev": 5.66, "below_conduction_edge_in_hse06_ev": -0.5, "above_valence_edge_in_r2scan_ev": 4.58, "notes_on_hse06": ["Here it lies above the conduction edge, so charge −1 is at best metastable.", "Here a carrier lies mainly on the film's atoms beyond the defect's first neighbours at charge −1, in a trap that the film has anyway or that the defect made."]}, {"charges": "−1/−2", "above_valence_edge_in_hse06_ev": 4.72, "below_conduction_edge_in_hse06_ev": 0.44, "above_valence_edge_in_r2scan_ev": 3.76, "notes_on_hse06": ["Here neither charge is the lowest anywhere in the gap.", "Here a carrier lies mainly on the film's atoms beyond the defect's first neighbours at charge −1 and −2, in a trap that the film has anyway or that the defect made."]}, {"charges": "0/−2", "above_valence_edge_in_hse06_ev": 5.19, "below_conduction_edge_in_hse06_ev": -0.03, "above_valence_edge_in_r2scan_ev": 4.17, "notes_on_hse06": ["Here it lies above the conduction edge, so charge −2 is at best metastable.", "Here a carrier lies mainly on the film's atoms beyond the defect's first neighbours at charge −2, in a trap that the film has anyway or that the defect made."]}], "vertical_levels": [{"from_charge": "+1", "to_charge": "0", "above_valence_edge_in_hse06_ev": 1.78, "below_conduction_edge_in_hse06_ev": 3.37}], "states_in_hse06": [{"charge": "+1", "unpaired_electrons": 1, "carriers": "on or beside the defect", "lowest_of_the_charges_tried_at_fermi_levels": "below 0.01 eV", "formation_energy_in_r2scan_ev": -3.45, "correction_included_in_hse06_ev": 0.25, "bonds_of_the_added_Si": "O at 1.58, O at 1.61, O at 1.63, O at 1.70 Å", "atoms_with_most_spin": [{"atom": "O82", "spin": 0.52, "from_the_added_atom_angstrom": 1.7, "bonds": "Si at 1.70, Ge at 1.88 Å"}, {"atom": "O76", "spin": 0.43, "from_the_added_atom_angstrom": 2.9, "bonds": "Ge at 1.81, Ge at 1.82 Å"}], "other_minima": [{"uncorrected_energy_over_this_in_hse06_ev": -0.43, "unpaired_electrons": 1, "carriers": "some trapped elsewhere in the film"}, {"uncorrected_energy_over_this_in_hse06_ev": 0.12, "unpaired_electrons": 1, "carriers": "some trapped elsewhere in the film"}], "unpaired_electrons_tried_in_either_method": [1], "starts": {"HSE06": 4, "r²SCAN": 10}, "largest_force_ev_per_angstrom": 0.014, "relaxed_positions_of_atoms_that_moved_over_0.15_angstrom": {"Ge7": [1.62, 0.45, 5.66], "Ge15": [1.17, 8.61, 3.43], "O39": [2.84, 4.8, 10.86], "O41": [0.08, 3.21, 8.73], "O42": [0.12, 9.68, 9.24], "O46": [3.59, 6.45, 8.71], "O51": [1.93, 6.43, 6.37], "O54": [2.47, 1.79, 4.86], "O60": [4.83, 3.9, 1.68], "O68": [2.3, 11.38, 6.24], "O76": [2.35, 9.14, 4.72], "O82": [3.43, 7.21, 4.25], "O86": [2.41, 4.75, 4.4], "O104": [0.23, 9.32, 6.42], "O106": [0.96, 1.04, 7.15], "O107": [3.07, 6.05, 1.76]}}, {"charge": "0", "unpaired_electrons": 0, "lowest_of_the_charges_tried_at_fermi_levels": "above 0.01 eV", "formation_energy_in_r2scan_ev": -3.71, "bonds_of_the_added_Si": "O at 1.60, O at 1.62, O at 1.63, O at 1.64 Å", "unpaired_electrons_tried_in_either_method": [0], "starts": {"HSE06": 3, "r²SCAN": 8}, "largest_force_ev_per_angstrom": 0.015, "relaxed_positions_of_atoms_that_moved_over_0.15_angstrom": {"O37": [2.15, 3.34, 1.62], "O51": [2.17, 6.37, 6.35], "O60": [4.85, 3.96, 1.69], "O79": [3.21, 0.96, 0.22], "O86": [2.3, 4.68, 4.37], "O89": [4.33, 11.18, 11.85]}}, {"charge": "−1", "unpaired_electrons": 1, "carriers": "some trapped elsewhere in the film", "formation_energy_in_r2scan_ev": 0.87, "correction_included_in_hse06_ev": 0.33, "bonds_of_the_added_Si": "O at 1.59, O at 1.62, O at 1.64, O at 1.64 Å", "atoms_with_most_spin": [{"atom": "Ge23", "spin": 0.42, "from_the_added_atom_angstrom": 6.1, "bonds": "O at 1.81, O at 1.83, O at 1.93, O at 2.07 Å"}, {"atom": "O55", "spin": 0.17, "from_the_added_atom_angstrom": 5.8, "bonds": "Ge at 1.72, Ge at 1.93 Å"}, {"atom": "O85", "spin": 0.13, "from_the_added_atom_angstrom": 4.3, "bonds": "Ge at 1.71, Ge at 2.07 Å"}], "other_minima": [{"uncorrected_energy_over_this_in_hse06_ev": 0.12, "unpaired_electrons": 1, "carriers": "some spread over the cell"}, {"uncorrected_energy_over_this_in_hse06_ev": 0.16, "unpaired_electrons": 1}, {"uncorrected_energy_over_this_in_hse06_ev": 0.41, "unpaired_electrons": 1}], "unpaired_electrons_tried_in_either_method": [1], "starts": {"HSE06": 5, "r²SCAN": 13}, "largest_force_ev_per_angstrom": 0.031, "relaxed_positions_of_atoms_that_moved_over_0.15_angstrom": {"Ge3": [-0.7, 3.27, 10.63], "Ge7": [1.44, 0.57, 5.89], "Ge9": [1.74, 3.47, 5.48], "Ge10": [1.3, 2.59, 8.21], "Ge13": [2.33, 7.28, 7.91], "Ge19": [3.34, 4.48, 0.96], "Ge20": [4.24, 5.31, 9.72], "Ge21": [1.96, 9.87, 6.37], "Ge23": [-0.33, 6.43, 10.24], "Ge33": [9.16, 1.68, 8.54], "O37": [2.18, 3.35, 1.54], "O38": [2.07, 3.76, 7.16], "O39": [2.93, 4.65, 10.69], "O41": [0.04, 3.38, 9.04], "O42": [-0.06, 9.92, 9.4], "O45": [1.63, 0.74, 2.43], "O46": [3.73, 6.62, 8.75], "O48": [0.49, 1.77, -0.01], "O51": [2.34, 6.45, 6.37], "O54": [2.35, 1.87, 5.11], "O55": [-0.65, 4.85, 11.31], "O56": [7.42, 1.89, 8.61], "O59": [6.66, 3.22, 11.63], "O60": [4.86, 3.96, 1.6], "O62": [2.61, 2.0, 9.19], "O68": [2.12, 11.59, 6.64], "O76": [2.3, 9.65, 4.68], "O78": [-0.11, 12.33, 4.91], "O79": [3.15, 0.84, 0.22], "O85": [0.83, 7.24, 8.73], "O86": [2.28, 4.73, 4.43], "O90": [9.91, 2.25, 9.98], "O92": [2.89, 8.92, 7.49], "O93": [1.03, 7.12, 4.14], "O104": [0.34, 9.23, 6.54]}}, {"charge": "−2", "unpaired_electrons": 0, "carriers": "some trapped elsewhere in the film", "formation_energy_in_r2scan_ev": 4.64, "correction_included_in_hse06_ev": 1.16, "bonds_of_the_added_Si": "O at 1.61, O at 1.61, O at 1.62, O at 1.64 Å", "trapped_pairs": [{"what": "a pair of electrons", "mainly_on": [{"atom": "Ge13", "share": 0.49, "from_the_added_atom_angstrom": 4.2, "bonds": "O at 1.85, O at 1.94, O at 2.00 Å"}, {"atom": "O92", "share": 0.17, "from_the_added_atom_angstrom": 5.1, "bonds": "Ge at 1.70, Ge at 1.94 Å"}, {"atom": "O46", "share": 0.11, "from_the_added_atom_angstrom": 5.5, "bonds": "Ge at 1.69, Ge at 1.85 Å"}]}], "other_minima": [{"uncorrected_energy_over_this_in_hse06_ev": 0.27, "unpaired_electrons": 0}], "unpaired_electrons_tried_in_either_method": [0, 2], "starts": {"HSE06": 2, "r²SCAN": 21}, "largest_force_ev_per_angstrom": 0.026, "relaxed_positions_of_atoms_that_moved_over_0.15_angstrom": {"Ge5": [4.24, 2.34, 9.07], "Ge7": [1.58, 0.44, 5.74], "Ge9": [1.73, 3.39, 5.48], "Ge11": [11.48, 9.33, 7.43], "Ge13": [2.15, 6.85, 7.52], "Ge15": [1.36, 8.56, 3.38], "Ge16": [6.46, 1.37, 7.34], "Ge17": [5.82, 2.91, 1.63], "Ge19": [3.29, 4.68, 0.93], "Ge20": [4.12, 5.41, 9.72], "Ge21": [1.92, 9.69, 6.28], "Ge24": [3.74, 7.59, 1.91], "Ge25": [2.05, 1.55, 0.87], "Ge27": [7.2, 5.08, 2.91], "Ge28": [11.05, 2.99, 3.73], "Ge29": [8.9, 1.99, 5.72], "Ge30": [6.43, 8.12, 3.18], "Ge33": [9.1, 1.82, 8.66], "Ge34": [9.25, 11.54, 7.05], "O36": [11.34, 1.78, 2.54], "O37": [3.11, 2.84, 1.12], "O38": [2.05, 3.63, 7.17], "O39": [2.83, 4.67, 10.65], "O41": [-0.11, 3.0, 8.88], "O42": [0.22, 9.7, 9.24], "O43": [9.58, 2.65, 7.19], "O45": [1.62, 0.84, 2.41], "O46": [3.58, 6.64, 8.68], "O47": [2.36, 8.69, 1.95], "O48": [0.54, 1.92, 0.07], "O49": [5.0, 1.39, 10.31], "O50": [9.51, 0.36, 5.54], "O51": [2.33, 4.73, 4.63], "O54": [2.42, 1.84, 5.05], "O56": [7.35, 1.98, 8.73], "O58": [6.76, 3.39, 3.05], "O60": [4.91, 4.4, 1.64], "O61": [9.31, 0.09, 8.39], "O62": [2.55, 2.0, 9.33], "O63": [5.19, 8.54, 2.04], "O65": [4.77, 1.67, 7.53], "O68": [2.29, 11.42, 6.28], "O70": [6.2, 6.41, 3.46], "O72": [10.21, 8.15, 7.42], "O75": [5.4, 1.21, 1.64], "O76": [2.33, 9.23, 4.64], "O77": [9.43, 2.81, 4.32], "O79": [3.02, 0.26, 0.19], "O80": [10.83, 10.93, 7.34], "O82": [3.48, 6.68, 3.41], "O83": [11.16, 4.56, 3.01], "O85": [0.55, 6.63, 8.71], "O86": [1.93, 5.0, 2.05], "O89": [4.6, 11.2, 11.81], "O90": [9.91, 2.43, 10.07], "O93": [0.92, 6.88, 3.7], "O94": [7.15, 2.02, 5.87], "O95": [-0.02, 3.22, 5.4], "O96": [2.54, 9.48, 10.79], "O99": [-0.09, 9.46, 3.1], "O104": [0.17, 9.49, 6.34], "O105": [5.58, 5.91, 10.58], "O106": [0.89, 1.0, 7.25], "O107": [3.66, 6.47, 0.63], "Si108": [2.12, 5.79, 3.44]}}]}